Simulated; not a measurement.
{"formula": "Sb2Se3", "space_group": "Pnma", "property": "the gap and the moments in HISS, a hybrid with two range separations", "method": {"name": "a middle-range hybrid, starting from the crystal as relaxed in r²SCAN+rVV10", "program": "dft", "run_in": "HISS", "in_general": "HISS has exact exchange only at middle range (Lucero et al., 2012). Spin–orbit coupling and zero-point motion are left out. Allowing for those, in our tests it usually beat HSE06 in main-group semiconductors above 1.5 eV (tetrahedral ones mostly within 0.3), copper and silver halides, and wide-gap ionic crystals, though there it stays too narrow. Narrower gaps were too wide, and transition-metal oxides' by up to 3 eV. The DFT code gives the levels and the moments, and our own scripts find the band edges among them.", "caveats": ["The authors of HISS fitted its three parameters partly to the band gaps of a small set of solids, and this crystal may have been among them."]}, "notes": ["The DFT code calculated the crystal as relaxed in r²SCAN+rVV10, with no atom moved, in HISS, which has exact exchange only at middle range, on PBE: at most 36%, where two electrons are 0.8 Å apart, and none where they meet or are far apart."], "structure": {"cell": {"a": 12.01, "b": 3.989, "c": 11.599}, "sites": [["Sb", "4c", 0.0302, 0.25, 0.1708], ["Sb", "4c", 0.3551, 0.25, 0.9615], ["Se", "4c", 0.053, 0.25, 0.6287], ["Se", "4c", 0.2105, 0.25, 0.306], ["Se", "4c", 0.372, 0.25, 0.5541]], "relaxed_in": "r²SCAN+rVV10", "starting_structure": "a measured one from the Crystallography Open Database"}, "values": {"band_gap_by_HISS_in_eV": 1.61, "excess_of_the_least_direct_gap_over_the_band_gap_by_HISS_in_eV": 0.04}, "notes_on_the_results": {"notes": ["Band gap (HISS): 1.61 eV, indirect, from a point near k = (0, 0, 0.18) to a point near k = (0, 0, 0.33). At their nearest, the two edges' k-points lie 0.08 Å⁻¹ apart. The least direct gap is 1.65 eV, at a point near k = (0, 0, 0.22). r²SCAN+rVV10's own gap is 1.11 eV, and its least direct gap is 1.14 eV. Here k is in the reciprocal axes of the conventional cell."]}, "run_times": {"this_calculation": ["HISS single point with band energies (20 atoms, 32 k-points, bands at 4 k-points): 5.0 min on 32 vCPUs (Intel Xeon)."]}}